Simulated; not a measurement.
{"step": "AlH3Cl* → AlH3* + Cl*", "face": "NiAl(110)", "about": "Part of a network of reactions for the thermal atomic layer deposition of NiAl on itself. The slab was cut from the crystal at rev-vdW-DF2's lattice (a = 2.881 Å), and is 6.2 Å thick, with its lowest 50% of atoms held and Al and Ni outermost. In rev-vdW-DF2 it had the lowest surface energy of 8 endings of 5 low-index faces that aren't polar, each in its smallest cell, at chemical potentials midway between those of the film's equilibria with its two neighbouring solids. In rev-vdW-DF2's tests of this slab with Cl, CO and an adatom, a finer k-mesh than the energies' moved an energy of adsorption by up to 0.02 eV (1.2%), a wider cell (where the site was the same) by 0.01 eV (1.1%), and more held layers by 0.04 eV (2.9%), where the percentages are of those energies' mean size.", "method": "Plane-wave PAW DFT in our DFT code. rev-vdW-DF2 made the structures and vibrations, from starts that learned potentials proposed, and r²SCAN+rVV10, optB88-vdW and RPBE are single points on those structures. optB88-vdW is close kin to rev-vdW-DF2, so their agreement shows little, and RPBE has no dispersion, so it binds large fragments too weakly. A star marks what is adsorbed. Each fragment is alone in its cell on a clean face, where a film that grows is crowded and rough. Energies are electronic, with no zero-point energy unless they say so. The slab is Al32Ni32, with its lowest 32 atoms held, in a cell of 0.94 nm² by 22.5 Å, with a dipole correction. Its k-mesh is 2×2 shifted for structures and 3×3 for energies, which are extrapolated from a Gaussian smearing of 0.2 eV. Each energy had a search for lower electronic states. rev-vdW-DF2's also tested for a magnet, and the other methods have spin only where it found one. Wavenumbers are with the slab held still, so by the reduced mass the stretch of a bond to one of its atoms is too low, by up to about half where that atom is much the lighter. Reactants and products are each at their lowest found, and apart, from runs that aren't among those timed here. Atoms count as bonded within 1.22 times the sum of their covalent radii plus 0.1 Å, and hollows of different stacking aren't told apart.", "search": "The learned potential PET-MAD began 18 scans and 40 guesses with the bonds half made, and refined the lowest, which it also tried at 24 other places. Another learned potential climbed from 32 copies of the lowest tops. DFT tried 1 of the lowest paths, and a lower one may exist. Moves between sites and conformers are taken to be faster than the step. One calculator jumped between all these structures, which is the likely cause of any warning on its trajectory's energy.", "known_errors": ["Against 15 barriers of small molecules on Ru, Rh, Ir and NiAl, derived from measurements (three are those of functionals that match molecular beams, one of them RPBE), the mean absolute error was 0.41 eV (46% of the mean size) in rev-vdW-DF2, 0.50 (55%) in r²SCAN+rVV10, 0.35 (39%) in optB88-vdW and 0.16 (18%) in RPBE. On average rev-vdW-DF2 put the 7 from the gas 0.56 eV (77%) too low, the 5 splittings on the surface 0.29 eV (31%) too low and the 3 recombinations 0.28 eV (22%) too high. In rev-vdW-DF2, 29 differences between them of over 0.2 eV (0.87 on average) were 58% off, and 86% had the right sign. So rev-vdW-DF2 missed our pass mark (0.2 eV and 25%, with differences under 50% off and 85% right in sign). RPBE met it. Trends between faces are barely tested. No measured case had a halogen, a precursor or a large ligand, or was on Mo or a silicide.", "In all 26 whole reactions that were checked against tabulated enthalpies (of metal halides, carbonyls and RuO₄), all four methods put the way from the gaseous precursor to the film too far uphill, by a mean 1.6 to 1.9 eV a molecule (47% to 57% of the mean size). Their spread doesn't show this error, and how it's shared among the steps is unknown.", "A random 162 steps were searched again on PET-MAD alone, about three times as hard and from another seed. In rev-vdW-DF2 its top was over 0.1 eV lower (about 14% of a typical barrier) in 24, and that much higher in 11. Only 10 of the lower ones were converged saddles that lead to the products, and those were at most 0.5 eV lower.", "As a test of the program alone, VASP made r²SCAN+rVV10 single points on the same structures for 1099 steps of smaller fragments without spin. Its barriers differed from our DFT code's by a mean 0.004 eV (0.6% of their mean size), and by at most 0.03."], "outcome": "In DFT a rough band between a minimum of the reactants and one of the products showed no saddle above both, so the top is the highest minimum on it.", "top_above_the_reactants_eV": {"rev-vdW-DF2": 0.51, "r²SCAN+rVV10": 0.55, "optB88-vdW": 0.54, "RPBE": 0.71, "range": "0.20 eV, 35% of their mean size (0.04 eV without RPBE)"}, "reaction_energy_eV": {"rev-vdW-DF2": 0.57, "r²SCAN+rVV10": 0.63, "optB88-vdW": 0.55, "RPBE": 0.79, "range": "0.24 eV, 38% of their mean size (0.08 eV without RPBE)", "signs": "agree"}, "rates": {"about": "By transition-state theory, at kT/h over the highest in free energy of the top and the two sides, with no tunnelling, diffusion or count of equivalent paths. Where two fragments meet, a constant is per site, and is to be multiplied by both coverages. The adsorbate's atoms vibrate harmonically on a rigid slab, with imaginary modes and those under 50 cm⁻¹ raised to that, which understates the entropy of what is loosely bound.", "°C": [200, 300, 400], "forward": {"rev-vdW-DF2_zero_point_change_to_the_top_eV": -0.05, "rev-vdW-DF2_prefactor_over_the_top_at_300_°C_per_s": "3.4e+13", "log10_rate_constant_per_s": {"rev-vdW-DF2": [7.0, 8.1, 8.9], "r²SCAN+rVV10": [6.3, 7.5, 8.4], "optB88-vdW": [7.2, 8.3, 9.1], "RPBE": [4.6, 6.2, 7.3], "range": [2.6, 2.1, 1.8], "range_without_RPBE": [0.9, 0.8, 0.7]}}, "backward": "In every method its free energy only falls, so it's at the theory's ceiling of kT/h, about 1e13 per s."}, "in_rev-vdW-DF2": {"apart": {"AlH3Cl*": "Al to 2 Al and 2 Ni; H to 1 Ni (×2); H to 1 Al", "AlH3*": "Al to 2 Al and 2 Ni; H to 1 Ni; H to 1 Al", "Cl*": "Cl to 1 Al and 2 Ni"}, "along_the_path": {"before": {"eV_against_the_top_on_the_structures_mesh": -0.48, "parting_Al1–Cl2_Å": 2.27, "bonded": "Al to 2 Al and 2 Ni; Cl to 1 Al; H to 1 Ni (×2)"}, "top": {"eV_against_the_top_on_the_structures_mesh": 0.0, "parting_Al1–Cl2_Å": 3.47, "bonded": "Al to 2 Al and 2 Ni; Cl to 1 Al and 1 Ni; H to 1 Ni (×2)"}, "after": {"eV_against_the_top_on_the_structures_mesh": 0.0, "parting_Al1–Cl2_Å": 3.47, "bonded": "Al to 2 Al and 2 Ni; Cl to 1 Al and 1 Ni; H to 1 Ni (×2)"}}, "at_the_top": {"bonds_to_the_slab_Å": {"Al1–Ni(s)": [2.39, 2.39], "Al1–Al(s)": [2.7, 2.97], "Cl2–Al(s)": [2.31], "Cl2–Ni(s)": [2.64], "H3–Ni(s)": [1.55], "H5–Ni(s)": [1.55]}, "own_bonds_Å": {"Al1–H3": 1.89, "Al1–H4": 1.58, "Al1–H5": 1.89}, "bader_charge_e": -0.5, "bader_charges_e": {"Al1": 1.78, "Cl2": -0.72, "H3": -0.44, "H4": -0.68, "H5": -0.44}, "work_function_eV": {"clean": 4.89, "with_it": 4.91}, "d_band_centre_of_the_bonded_atoms_when_clean_eV": -1.53, "largest_move_of_a_slab_atom_Å": 0.21, "wavenumbers_cm-1": "51 57 130 177 223 284 323 328 375 488 753 782 1634 1637 1912", "structure_Å": "Al1 0.00 0.00 1.87; Cl2 -2.82 2.03 1.86; H3 -1.57 -0.98 1.48; H4 0.12 -0.07 3.44; H5 0.40 1.81 1.47; Al(s) -1.83 1.28 -0.09; Al(s) 1.57 -1.12 -0.03; Ni(s) 0.66 1.35 0.01; Ni(s) -1.06 -1.08 0.02; Ni(s) -2.62 3.70 -0.18"}}, "notes": ["In rev-vdW-DF2, r²SCAN+rVV10, RPBE the top lies below the reactants or the products, so the barrier is only the rise to the higher of those."], "run_times": ["a search for a fragment's poses with the learned potential PET-MAD (69 atoms): 110 s on 16 vCPUs (AMD EPYC).", "a search for a step's saddles with the learned potential PET-MAD (69 atoms): 679 s on 16 vCPUs (AMD EPYC).", "rev-vdW-DF2 search for a saddle and its ends in our DFT code, with the learned potential PET-MAD choosing the steps, 2 runs (69 atoms): 70 to 369 s each on 16 vCPUs (AMD EPYC).", "rev-vdW-DF2 relaxation of a slab in our DFT code (64 atoms): 23 s on 16 vCPUs (AMD EPYC).", "rev-vdW-DF2 single point on a slab in our DFT code, with a search for lower electronic states, 3 runs (64 to 69 atoms): 11 to 160 s each on 16 vCPUs (AMD EPYC).", "r²SCAN+rVV10 single point on a slab in our DFT code, with a search for lower electronic states, 2 runs (64 to 69 atoms): 71 to 73 s each on 16 vCPUs (AMD EPYC).", "optB88-vdW single point on a slab in our DFT code, with a search for lower electronic states, 2 runs (64 to 69 atoms): 18 to 34 s each on 16 vCPUs (AMD EPYC).", "RPBE single point on a slab in our DFT code, with a search for lower electronic states, 2 runs (64 to 69 atoms): 17 to 26 s each on 16 vCPUs (AMD EPYC).", "searches for saddles and their ends with a learned potential, and not DFT (69 atoms): 20 s on one shared H100.", "rev-vdW-DF2 force constants of an adsorbate by finite differences in our DFT code (69 atoms): 186 s on 16 vCPUs (AMD EPYC)."]}